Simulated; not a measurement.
{"property": "binding of a point defect to a dislocation", "host": "GaP", "host_structure": "zinc-blende", "dislocation": "90° Shockley partial", "burgers_vector": "1/6⟨112⟩, 2.23 Å long", "line": "⟨110⟩", "glide_plane": "{111}", "core": "P core", "form": "glide set, with the double-period reconstruction", "defect": "C in place of P", "series": ["Substitutes for P, and its vacancy, at the 90° Shockley partial (P core; double period) in GaP, by defect", "C in place of P at the dislocations of GaP, by dislocation"], "definition": "The defect's energy in the perfect crystal less that at its best place found at the core, each over the same cell without it, so that a positive value means attraction. The defect is defined by the atoms added and removed, and may take any shape. The main value has the Fermi level at the middle of each method's own gap, and on each side the charge that HSE06 makes stable there, among those found. The cores' own bands keep their filling.", "cell": "A periodic cell of 576 atoms, 15.4 Å long along the line, has two straight dislocations of opposite sign, joined by a ribbon of intrinsic stacking fault. Each lies 19 Å from the nearest other, and the cell was strained to cancel its mean stress, except along the line. The two cores are chemically unlike, and can carry opposite charges, which shifts each one's electrostatic potential. One dislocation takes the defect.", "method": "Plane-wave PAW DFT in our DFT code, at 0 K, with no vibrations or spin–orbit coupling. Every run has a cutoff of 330 eV (the middle of its fade, and below the program's default for many elements) and Gaussian smearing of 0.01 eV. r²SCAN relaxed the structures, at its own lattice. The values in HSE06 and a dielectric-dependent r²SCAN hybrid (10.7% exact exchange, which is 1/ε∞ in r²SCAN) are single points on those. Each supercell's energy follows our DFT code's search for lower electronic states, magnetic ones included. The reference is a perfect supercell of 576 atoms with the same length along the line. Forces are under 0.02 eV/Å, at the k-point (¼, ¼, ¼). Charged cells have Kumagai and Oba's correction, with r²SCAN's static permittivity (a mean of 11.4), and the two cells are aligned by the potential at the atoms farthest from the cores. A charge counts only where our own test finds its carriers bound to the defect, and not spread through the cell or along a core. A carrier that only a hybrid's own relaxation would trap is missed.", "search": "At the core the learned potential PET-MAD made 64 relaxations, from unlike sites and from random leaps. At each charge of the main search another learned potential relaxed 44 starts. DFT relaxed 20 structures: the lowest of those and some sites picked for their strain or bonding, and at other charges its own lowest and some with a bond opened. The perfect crystal was searched likewise, with 3 in DFT.", "known_errors": "This kind of calculation missed its small check against measurements. In Si, r²SCAN binds neutral O 44% and neutral B 90% more strongly than measured, and neutral Au 53% more weakly, though measurements average over sites. A weaker check of sites, mostly against images of nitride alloys, passed with 9 of 10: in eight cases in GaN, AlN and diamond (four from one experiment) r²SCAN puts the solute on the observed side of the core, as its size alone would, and in GaN it picks the dislocation that gathers more Al, but not the one that gathers more Mg. Binding energies in other hosts, and the charge levels, are unchecked. In 15 repeats, a cell with 1.8 times the atoms changed r²SCAN's binding by 0.025 eV (3%) on average, and by up to 0.08 eV (20%) for a charged dopant in GaAs. In 5, a longer line changed it by 0.016 eV (1%) on average. In 29 random cases, two searches from different seeds, one twice as wide and neither with exchanges of atoms, gave main values within 0.05 eV in 25. For a vacancy and an interstitial in SiC they differed by 0.6 and 0.7 eV (19 and 66%). In 6 cases the energy at some charge differed by over 0.1 eV, so the other charges and the levels are less sure. On 67 bindings in 14 semiconductors, r²SCAN in VASP differed by 0.024 eV (2%) on average, and at most by 0.18 eV (43%), for Cu in InP. That leaves out five in which VASP ended in another spin state, and those in which it gave no value. In 58 tests of r²SCAN, PBEsol and RPBE on small cells, these settings gave forces within 0.5% of those at 600 eV with the default cores.", "doubts": ["A charged defect's binding here includes the electrostatic potential of a charged line, which depends on the distance to the other core, and in a real crystal on its screening.", "Some of these results are doubtful; see the notes after them."], "charge": {"at_the_core": -1, "in_the_perfect_crystal": -1}, "binding_energy_eV": {"r²SCAN": 0.8, "HSE06": 0.81, "dielectric-dependent r²SCAN hybrid": 0.83}, "agreement": "All find attraction. They span 0.03 eV, or 4% of their mean size.", "by_charge": {"+1": {"r²SCAN at the core": "leaves holes in a band", "r²SCAN in the perfect crystal": "leaves holes in a band"}, "0": {"r²SCAN at the core": "leaves holes in a band", "r²SCAN in the perfect crystal": "leaves holes in a band"}, "−1": {"r²SCAN at the core": "4 Ga at 1.97–2.00 Å, 0.0 μB", "r²SCAN in the perfect crystal": "4 Ga at 2.03 Å, 0.0 μB", "binding_eV": {"r²SCAN": 0.8, "HSE06": 0.81}}, "−2": {"r²SCAN at the core": "4 Ga at 1.97–2.01 Å, 1.0 μB, but not stable while the clean core is neutral, so the core itself may hold these carriers", "r²SCAN in the perfect crystal": "not calculated"}, "−3": {"r²SCAN at the core": "4 Ga at 1.97–2.01 Å, 0.0 μB, but not stable while the clean core is neutral, so the core itself may hold these carriers", "r²SCAN in the perfect crystal": "not calculated"}}, "charge_levels": {"about": "Transitions between the charges that count, in eV above the perfect crystal's valence edge, so with no shallow, hydrogen-like ones. HSE06 has only the charges that r²SCAN makes stable, or nearly so, in or near its gap, at the core or in the crystal. The core's are given only within the window in which the clean core stays neutral, as judged by the clean array's bands and by opening a bond to trap two carriers. Here it's narrowed by a deeper trap, which separate runs found by relaxing a guest's charged form without the guest.", "r²SCAN": {"crystal's_gap": 1.85, "in_the_perfect_crystal": "none found", "window": [0.45, 0.92], "at_the_core": "none found", "binding_eV_with_the_Fermi_level_at_the_window's_ends": [0.8, 0.8]}, "HSE06": {"crystal's_gap": 2.23, "in_the_perfect_crystal": "none found", "window": [0.52, 1.25], "at_the_core": "none found", "binding_eV_with_the_Fermi_level_at_the_window's_ends": [0.81, 0.81]}}, "by_place": {"about": "r²SCAN's binding at each unlike place that it relaxed, with the charge −1 there and in the perfect crystal.", "columns": ["x from the core's middle (Å)", "y", "the clean site's volume (% over the crystal's)", "nearest atoms", "binding (eV)"], "rows": [[-2.1, -3.4, -6.4, "4 Ga at 1.97–2.00 Å", 0.8], [1.2, -3.4, -5.5, "4 Ga at 1.98–2.01 Å", 0.7], [1.2, -3.4, -4.9, "4 Ga at 1.99–2.03 Å", 0.58], [0.9, -0.3, -1.4, "1 P + 3 Ga at 1.92–2.11 Å", 0.31], [-8.8, 9.4, 0.2, "4 Ga at 2.03 Å", 0.0, "between the dislocations"], [0.3, 3.0, 6.7, "4 Ga at 2.05–2.09 Å", -0.06]]}, "structures_in_r²SCAN": {"about": "Of the main states. Atoms are given in Å from the guest, with z along the line, and at the core y normal to {111}. The crystal's nearest neighbours are 2.36 Å apart. A Löwdin charge depends on its basis, and suits only a comparison of the two places.", "clean_core": {"period_ang": 7.71, "in_7.71_ang_of_line": {"rings_of_3_4_5_or_7_atoms": {"5": 4, "7": 8}, "atoms_without_their_four_usual_neighbours": {"P bonded to 3 Ga and 1 P": 4}}, "shortest_and_longest_bonds_ang": {"Ga–P": [2.29, 2.49], "P–P": [2.25, 2.25]}, "least_and_greatest_bond_angle_deg": [93, 133]}, "at_the_core": {"ang_from_the_core's_middle": 4.0, "side": "the extra half-plane's (compressed)", "clean_site's_Voronoi_volume_percent_over_the_crystal's": -6.4, "clean_site's_neighbours": {"Ga": 4}, "electron's_potential_energy_at_the_clean_site_over_the_far_atoms'_eV": -0.06, "nearest_atoms": "4 Ga at 1.97–2.00 Å", "ang_off_its_site": 0.05, "host_atoms_that_moved_over_0.3_bonds": 0, "Lowdin_charge_e": -0.79, "moment_added_to_the_cell_muB": 0.0, "charge_correction_eV": 0.06, "atoms": ["C 0.00 0.00 0.00", "Ga 1.84 0.68 0.20", "Ga -0.90 0.70 1.63", "Ga -0.01 -1.99 -0.01", "Ga -0.82 0.76 -1.66", "P 1.51 3.08 0.76", "P -0.56 3.08 1.62", "P 3.19 0.02 -1.68", "P -3.11 0.16 -1.92", "P -3.16 0.12 1.88", "P 1.05 -2.98 1.89", "P -2.17 -2.97 -0.02", "P 1.05 -3.00 -1.89", "P 3.19 0.04 2.02", "P 0.07 0.15 3.78", "P 0.07 0.15 -3.78", "P -0.62 3.19 -1.98"]}, "in_the_perfect_crystal": {"nearest_atoms": "4 Ga at 2.03 Å", "ang_off_its_site": 0.0, "host_atoms_that_moved_over_0.3_bonds": 0, "Lowdin_charge_e": -0.76, "moment_added_to_the_cell_muB": 0.0, "charge_correction_eV": 0.06, "atoms": ["C 0.00 0.00 0.00", "Ga 0.00 -2.03 0.00", "Ga 1.91 0.68 0.00", "Ga -0.95 0.68 1.66", "Ga -0.95 0.67 -1.66", "P 1.09 -3.09 1.88", "P 1.09 -3.09 -1.88", "P 3.27 0.01 1.88", "P 3.27 0.01 -1.88", "P -2.17 -3.09 0.00", "P -3.26 0.01 1.90", "P -1.09 3.08 -1.90", "P 2.19 3.08 0.00", "P -1.09 3.08 1.90", "P -3.27 0.01 -1.90", "P -0.01 0.01 3.79", "P -0.01 0.01 -3.79"]}}, "notes_on_the_results": {"doubts": ["In r²SCAN the clean cell would itself take up charge at that Fermi level, so the neutral line isn't the true reference there."]}, "run_times": ["r²SCAN relaxation of the host alone in the dipole's cell, with a search for lower electronic states, in our DFT code (576 atoms): 44 s on one H200.", "a search of a defect's sites and shapes, with the learned potential PET-MAD, 2 runs (576 atoms): 121 to 277 s each on 16 vCPUs (AMD EPYC, Intel Xeon).", "r²SCAN relaxation of the defect in the dipole's cell, with a search for lower electronic states, in our DFT code, 20 runs (576 atoms): 42 to 259 s each on one H100.", "relaxations with a learned potential, and not DFT, 8 runs (576 atoms): 2 to 9 s each on one shared H100.", "r²SCAN relaxation of the host after the guest has left, in the dipole's cell, with a search for lower electronic states, in our DFT code, 2 runs (576 atoms): 47 to 64 s each on one H100.", "HSE06 single point of the defect in the dipole's cell, with a search for lower electronic states, in our DFT code, 3 runs (576 atoms): 91 to 100 s each on one H100.", "HSE06 single point of the host alone in the dipole's cell, with a search for lower electronic states, in our DFT code (576 atoms): 79 s on one H200.", "r²SCAN relaxation of carriers that the clean core traps, in the dipole's cell, with a search for lower electronic states, in our DFT code, 2 runs (576 atoms): 50 to 233 s each on one H100.", "HSE06 single point of carriers that the clean core traps, in the dipole's cell, with a search for lower electronic states, in our DFT code (576 atoms): 93 s on one H100.", "dielectric-dependent r²SCAN hybrid single point of the defect in the dipole's cell, with a search for lower electronic states, in our DFT code (576 atoms): 117 s on one H100.", "dielectric-dependent r²SCAN hybrid single point of the host alone in the dipole's cell, with a search for lower electronic states, in our DFT code (576 atoms): 105 s on one H200.", "r²SCAN relaxation of the host alone in the perfect supercell, with a search for lower electronic states, in our DFT code (576 atoms): 35 s on one H200.", "r²SCAN relaxation of the defect in the perfect supercell, with a search for lower electronic states, in our DFT code, 3 runs (576 atoms): 42 to 85 s each on one H100.", "HSE06 single point of the defect in the perfect supercell, with a search for lower electronic states, in our DFT code (576 atoms): 93 s on one H100.", "HSE06 single point of the host alone in the perfect supercell, with a search for lower electronic states, in our DFT code (576 atoms): 79 s on one H200.", "dielectric-dependent r²SCAN hybrid single point of the defect in the perfect supercell, with a search for lower electronic states, in our DFT code (576 atoms): 122 s on one H100.", "dielectric-dependent r²SCAN hybrid single point of the host alone in the perfect supercell, with a search for lower electronic states, in our DFT code (576 atoms): 112 s on one H200."]}